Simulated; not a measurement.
{"formula": "Y2Al2Sn", "space_group": "P4/mbm", "property": "orbital make-up of the electronic states", "method": {"name": "r²SCAN, with Löwdin's projections of the states", "program": "our DFT code", "known_error": "In our tests on 61 crystals, our DFT code and VASP agreed within 0.05 eV on a centre and 1 point on a share nine times in ten, but another choice of orbitals often changes a share by 10 to 60% of itself, and typically moves a centre by 0.1 eV, or by 0.3 for an early metal's d and 0.7 for a metal's p."}, "notes": ["Our DFT code projects the states on free atoms' orbitals, made orthogonal by Löwdin's method, and our own script averages over energy, so counts and shares are approximate.", "A shell's centre is the mean energy of the middle 80% of its filled states, over all its element's atoms, and its marks are the means around their 10% and 90% points. Its count includes its share of the bonds, so a formally empty shell has one too.", "Energies are from the Fermi level, and states are counted down to −17 eV. A shell may have gaps between its marks, so its centre is a mean and needn't be a level. Weight in a distant band can pull a mark far out, and the centre too.", "Densities of states are of both spins, and are converged to about 5%, except beside narrow peaks and in dips. Those at the Fermi level are averaged over about 0.1 eV, so beside a steep edge they take in its tail.", "The rest of the states lies in shells that aren't named, such as most elements' outer s, or in no orbital, as between the atoms. Most metals' empty p shells aren't projected on, so their neighbours' counts and shares take in part of that weight.", "The d shell of Y is wide enough to take in part of the neighbours' states, so its weight in the filled states and at the Fermi level can be too high.", "These states are calculated without spin–orbit coupling, which would split Sn 5p."], "structure": {"cell": {"a": 7.249, "c": 4.507}, "sites": [["Y", "4g", 0.1716, 0.6716, 0], ["Al", "4h", 0.3754, 0.8754, 0.5], ["Sn", "2b", 0, 0, 0.5]], "relaxed_in": "r²SCAN", "starting_structure": "a calculated one from the Alexandria database"}, "values": {"filled_shells": {"Y 4d": {"electrons_per_atom": 2.1, "centre_eV": -1.89, "lower_mark_eV": -5.7, "upper_mark_eV": -0.4}, "Al 3p": {"electrons_per_atom": 2.3, "centre_eV": -2.63, "lower_mark_eV": -7.0, "upper_mark_eV": -0.7}, "Sn 5s": {"electrons_per_atom": 1.3, "centre_eV": -7.97, "lower_mark_eV": -9.2, "upper_mark_eV": -3.2}, "Sn 5p": {"electrons_per_atom": 2.8, "centre_eV": -3.11, "lower_mark_eV": -6.0, "upper_mark_eV": -1.3}}, "states_at_the_fermi_level_per_eV_per_atom": 0.32, "mean_states_per_eV_per_atom_in_ranges_from_the_fermi_level": {"−1.5 to 0 eV": 0.6, "−0.3 to 0 eV": 0.36, "0 to 0.3 eV": 0.36, "0 to 1.5 eV": 0.52}, "shares_at_the_fermi_level_percent": {"Y 4d": 57, "Al 3p": 22, "Sn 5p": 9, "Sn 5s": 4, "the rest": 9}, "states_at_the_fermi_level_per_eV_per_atom_of_its_element": {"Y 4d": 0.46, "Al 3p": 0.17, "Sn 5s": 0.059, "Sn 5p": 0.14}}, "ground_state": {"method": "r²SCAN", "program": "our DFT code", "energy_above_hull_meV_per_atom": 114, "magnetic_order": "none"}, "notes_on_the_results": {"notes": ["Within 1.5 eV of the Fermi level the density of states, per eV and atom and averaged over about 0.1 eV, is highest (0.92) at −1.20 eV. It stays above half of that from −1.98 to −0.93 eV, which reaches beyond those 1.5 eV. Within 1.5 eV of the Fermi level it is lowest (0.31) at −0.05 eV."]}, "run_times": {"this_property": ["Our DFT code, r²SCAN single point with density of states (10 atoms, 200 k-points, 1,215-point k-mesh for the density of states): 11 s on 16 vCPUs (Intel Xeon)."]}}